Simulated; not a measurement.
{"formula": "Cs2LiCl3", "space_group": "C2/c", "property": "effective masses", "method": {"name": "r²SCAN+rVV10 without spin–orbit coupling or phonons, as the bare bands' conductivity masses, averaged over each edge's carriers at 300 K", "program": "The DFT code and BoltzTraP2 26.3.1", "known_error": "We have no test on bands as narrow as its holes', whose masses depend strongly on the functional, and whose real carriers often hop as small polarons, while in our tests the electrons' masses of 12 semiconductors were 8% off HSE06's."}, "notes": ["A carrier's mass is the harmonic mean over directions.", "The distance to the next band is the least at one k-point, among the states within 0.1 eV of the edge.", "Values are capped at 50 mₑ. A heavier mass is only rough, and the interpolation's noise can make it far too light.", "Coordinates of k are in the reciprocal axes of the conventional cell.", "The remaining notes are on the crystal's structure and ground state.", "The gap of a halide in r²SCAN+rVV10 is typically 25 to 35% too narrow, by our tests."], "structure": {"cell": {"a": 7.016, "b": 13.767, "c": 16.191, "beta": 93.06}, "sites": [["Cs", "8f", 0.2153, 0.1928, 0.3427], ["Cs", "8f", 0.2531, 0.1077, 0.9281], ["Li", "8f", 0.2372, 0.4891, 0.3337], ["Cl", "4e", 0, 0.4084, 0.25], ["Cl", "4e", 0, 0.978, 0.25], ["Cl", "8f", 0.2033, 0.3446, 0.863], ["Cl", "8f", 0.2367, 0.1006, 0.5421]], "relaxed_in": "r²SCAN+rVV10", "starting_structure": "a calculated one from the Alexandria database"}, "values": {"electron_mass_mₑ": 0.43, "electron_masses_by_direction_mₑ": {"along b": 0.41, "at 3° from the normal to the bc plane": 0.42, "at 3° from c": 0.47}, "electron_density_of_states_mass_mₑ": 0.43, "effective_density_of_conduction_states_at_300_K_per_cm3": 7e+18, "conduction_bottom_at": "Γ", "distance_to_the_next_conduction_band_eV": 0.44, "hole_mass_mₑ": 4.0, "hole_masses_by_direction_mₑ": {"along a": 1.4, "along b": "over 50", "normal to the ab plane": "over 50"}, "hole_density_of_states_mass_mₑ": 9.1, "effective_density_of_valence_states_at_300_K_per_cm3": 6.9e+20, "valence_top_at": "zone-boundary point k = (0, 1, 0)", "distance_to_the_next_valence_band_eV": 0.0}, "ground_state": {"method": "r²SCAN+rVV10", "program": "dft", "energy_above_hull_meV_per_atom": 9, "magnetic_order": "none"}, "notes_on_the_results": {"notes": ["Holes, whose edge lies at the zone-boundary point k = (0, 1, 0): 1.37 mₑ along a, 110 along b and 160 normal to the ab plane, with a harmonic mean of 4.03. Their density-of-states mass, with all bands and valleys, is 9.09 mₑ. At the edge's own wavevector, the next band lies 0.01 eV lower. Among the states within 0.1 eV of the edge, that vertical distance falls to zero."]}, "run_times": {"this_property": ["r²SCAN+rVV10 single point with band energies, 6 runs (24 atoms, 16 k-points): from 8 s (bands at 28 k-points) to 1.9 min (bands at 153 k-points) on 16 vCPUs, summing to 5.4 min.", "BoltzTraP2, band interpolation and Boltzmann transport (24 atoms, 22 bands, 454 irreducible k-points): 17 s on 4 vCPUs (Intel Xeon).", "Together these used 88 vCPU-minutes."]}}